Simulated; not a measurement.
{"formula": "SrTiO3", "space_group": "Pm-3m", "property": "point defect", "of": {"defect": "N on O's site"}, "method": {"name": "r²SCAN supercell at one k-point, searched from several starting structures in PBEsol, corrected for its size, and set against HSE06's band edges, with the energies of the states that are stable or nearly so from a larger supercell of 130 atoms", "program": "VASP 6.6.1, with our DFT code for the band edges and the permittivity, and pydefect 0.10.1 for the correction", "known_error": "Twenty-four acceptors' levels were 0.26 eV from measured ones on average, and mostly too deep; formation energies were 0.5 eV off for Schottky and Frenkel pairs, nearly all in halides, and a like calculation of neutral oxygen vacancies was 0.8 eV off; those tests had no larger supercell, with which 21 acceptors' error fell from 0.22 to 0.16 eV."}, "notes": ["Charges from +3 to −1 were calculated, in a supercell of 60 atoms whose images lie 9.6 Å apart. There, at one mean-value k-point, away from Γ, VASP relaxed 15 defect structures with PBEsol, and then, with r²SCAN, the best at each charge that the defect held. A relaxation stops, often at its first step in the second functional, once it is predicted to gain under 4 meV more in the first or 8 meV in the second, and that gain is counted. One that runs out of steps may have up to 50 meV left. The size correction (after Kumagai and Oba) uses a static permittivity taken as over 200. In our DFT code's perturbation theory with r²SCAN a polar vibration is imaginary, at 87i cm⁻¹, so the crystal has no static permittivity of its own, and that vibration is taken as real and very soft.", "The remaining notes are on the crystal's structure and ground state.", "The gap in r²SCAN is typically 20 to 30% too narrow, by our tests."], "caution": "Some of these results are doubtful; see the notes after them.", "structure": {"cell": {"a": 3.907}, "sites": [["Sr", "1a", 0, 0, 0], ["Ti", "1b", 0.5, 0.5, 0.5], ["O", "3c", 0, 0.5, 0.5]], "relaxed_in": "r²SCAN", "starting_structure": "a measured one from the Crystallography Open Database"}, "values": {"host_band_gap_eV": 3.34, "stable_charges": null, "transition_levels": [{"charges": "+3/+2", "above_valence_band_eV": 1.09, "below_conduction_band_eV": 2.25}, {"charges": "+2/+1", "above_valence_band_eV": null, "below_conduction_band_eV": null}, {"charges": "+1/-1", "above_valence_band_eV": null, "below_conduction_band_eV": null}], "formation_energy_with_fermi_level_at_valence_band_top_eV": {"+3": -2.11, "+2": -1.02, "+1": null, "0": 2.14, "-1": 3.55}, "formation_energy_with_fermi_level_in_mid_gap_eV": null, "growth_for_these_energies": {"favours_the_defect": "most", "chemical_potentials_from_elements_at_0_K_eV": {"N": -1.03, "O": -4.1}, "in_equilibrium_with": ["N₂ gas at 1000 K and 1 bar", "solid Sr₄Ti₃O₁₀ from the Materials Project", "solid TiN from the Materials Project"]}, "unpaired_electrons": {"+3": 2, "+2": 1, "+1": 0, "-1": 0}, "capture_of_a_carrier": {"charge_before": 0, "captures": "electron", "zero_phonon_line_eV": 1.92, "relaxation_energy_eV": 1.06, "mean_phonon_energy_meV": 62, "huang_rhys_factor": 17.0, "classical_barrier_to_nonradiative_capture_eV": 0.18, "emission_peak_if_radiative_eV": 0.86, "emission_width_at_300_K_eV": 0.66}}, "ground_state": {"method": "r²SCAN", "program": "our DFT code", "energy_above_hull_meV_per_atom": 0, "magnetic_order": "none"}, "notes_on_the_results": {"notes": ["The perfect crystal gains by a distortion that a defect or a carrier set off in another calculation, so it is probably unstable at 0 K, and these numbers are for the undistorted form.", "Aligned by the mean electrostatic potential, HSE06's valence-band top lies 0.70 eV below r²SCAN's, and its conduction-band bottom 0.40 eV above r²SCAN's, whose gap is 2.24 eV with the supercell's settings. Unless it is said below, a deep level stays put while those edges move, so its depth changes by that edge's shift.", "With r²SCAN, VASP also relaxed the states that are stable or nearly so in a larger supercell, of 130 atoms whose images lie 12.4 Å apart, and corrected them likewise. That changed their energies by −0.32 eV at +3, −0.28 eV at +2, −0.19 eV at +1, −0.01 eV at 0 and +0.04 eV at −1. The results include those changes, while the structures, the relaxation that follows a capture and any other state's energy are the first cell's. Counting from the valence-band top, the first cell alone gave (+3/+2) at 1.05 eV; (+2/−1) at 1.42 eV. Not all of that is settled. A still larger cell might move (+2/−1) by up to as much again, either way.", "At a charge of −1, it has 2 Ti at 1.87 Å, where O had 2 Ti at 1.95 Å. At a charge of +2, with one unpaired electron and 57% of the atoms' spin on one N, it has 1 O at 1.36 Å and 2 Ti at 2.08 to 2.15 Å, where O had 2 Ti at 1.95 Å, and one O atom has moved 1.4 Å towards the defect's site. At a charge of +3, with two unpaired electrons and 79% of the atoms' spin on one N and one O, it has 1 O at 1.28 Å, where O had 2 Ti at 1.95 Å, and lies 0.3 Å off the site, and one O atom has moved 1.3 Å towards the defect's site.", "At a charge of 0 the defect can capture an electron from the conduction-band bottom, which frees 1.92 eV. The atoms then move, by 1.7 amu^½ Å in mass-weighted distance, and give 1.06 eV to phonons, so the emission peaks at 0.86 eV. Of that relaxation, 0.38 eV is the correction for the cell's size, mostly for the ions' polarisation beyond it. The motion and its forces are only those within the cell. By the forces that set off that motion, the phonons' mean energy is 62 meV, and so the Huang–Rhys factor is 17. That makes the band 0.61 eV wide at half its height in the cold, and 0.66 eV at 300 K. The two states' parabolas cross 0.18 eV up, which is the classical barrier to capture without light. Any error in HSE06's gap passes into these energies. This capture is at the level (0/−1), 1.41 eV above the valence-band top and 1.92 eV below the conduction-band bottom. That isn't among the levels above, since the state at a charge of 0 misses being stable by 0.11 eV where it comes nearest. In that state, with one unpaired electron and 58% of the atoms' spin on one N, it has 2 Ti at 1.97 Å, where O had 2 Ti at 1.95 Å. Stiff modes rule the phonons' mean energy, so the Huang–Rhys factor is a lower bound. In our tests in GaN, this method's emission peaks were 0.15 to 0.9 eV too low.", "The closed shell at a charge of +1 came out unstable beside a stable open one, from whose structure it wasn't started. So a lower form or spin of it may have been missed, and its energy and levels aren't settled. That charge may be the lowest in mid-gap, so the energy there isn't settled.", "These numbers aren't settled, and are only for information. The charges that came out stable are +3, +2 and −1. With the Fermi level at the valence-band top, the formation energy came out at 0.87 eV at a charge of +1. Counted from the valence-band top, the runs put the level (+2/−1) at 1.52 eV. In mid-gap the formation energy came out at 1.88 eV.", "N₂ and O₂ are taken as no richer than at 1000 K and 1 bar, and all else is at 0 K. With the Fermi level less than 0.70 eV above the valence-band top its energy is below zero, so it would form until it had pushed the Fermi level back.", "Its structure at a charge of +1 isn't described here, and may differ by bonds that are broken or made. No charge more positive than +3 was calculated, though it may reach one, so a level may be missing, and the formation energy too high. Each charge's spin was chosen in PBEsol, at a k-point that splits degenerate levels, so a higher one may be the true one. Only the nearest neighbours are listed, so longer bonds may be left out. In such a compound of Ti, HSE06's gap may be too wide as well as too narrow, and the levels' depths err with it. The edges' error also passes into the formation energies of charged states, and of those with a shallow or localised carrier."]}, "run_times": {"this_property": ["Our DFT code, r²SCAN single point (5 atoms, 128 k-points): 6 s on 4 vCPUs (Intel Xeon Platinum 8259CL).", "Our DFT code, HSE06 single point (5 atoms, 128 k-points): 5 s on 16 vCPUs (AMD EPYC).", "Our DFT code, r²SCAN single point with band energies (5 atoms, 500 k-points, bands at 4 k-points): 4 s on 4 vCPUs (AMD EPYC).", "Our DFT code, r²SCAN DFPT Γ-point phonons, permittivity and Born charges with their ground state (5 atoms, 256 k-points, 256-point k-mesh for the density and further k-points of its own for the field's response): 16 s on 4 vCPUs (Intel Xeon 6975P-C).", "pydefect, finite-size charge corrections, 22 runs: 2 to 3 s each on 4 vCPUs, summing to 46 s.", "Its runs, timed or not, include those on the perfect crystal, and any on an element, but not those behind its hull of competing phases."]}}